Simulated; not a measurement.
{"material": "amorphous SiO₂/largely crystalline HfO₂ with an oxide layer of 75% Lu and 25% Dy", "family": "dipole layers between amorphous silica and largely crystalline hafnia", "design": {"dopant": "Dy", "codopant": "Lu", "share": 75}, "added_cations_1e14_per_cm2": {"Dy": 1.81, "Lu": 5.44}, "method": "Learned potentials made this structure. NEP89 quenched the two films, and PET-MAD relaxed them, and then, with every mass set to 25 u, melted the middle of the stack at 5000 K, held it at 3200 K for 4.5 ps, cooled it to 1400 K in 9 ps and then to 100 K, and relaxed it. r²SCAN in our DFT code at 500 eV (PAW, Γ point, dipole correction) then relaxed it for up to 12 steps, towards 0.12 eV/Å. Atoms tagged 0 stayed where the potentials put them, and those tagged 2 moved as one body. The undoped stacks' and crystalline oxides' values were calculated beforehand in our DFT code, with the same PAW files. A threshold shift is the vacuum step of a blank, which is the same stack with a layer of HfO₂, less this stack's. The learned potential is poor for open 4f shells, so it melted Y in place of Dy, and only the DFT relaxation tells the two apart. There Dy is trivalent, with its 4f electrons held in the core, so their levels are left out of the gap.", "check_against_measurements": "This method missed its check: for six elements, differences between mean shifts were 0.32 V off, where 0.25 was allowed and predicting no change gives 0.44. That supports a large change's direction, and not its size. The other quantities are unchecked. Measured with Dy alone, in other stacks: about −0.25 V from a 1 nm cap, of which an unknown share reached the interface (Van Elshocht et al., Journal of Vacuum Science and Technology B 27, 209, 2009). No measured shift was compared for Lu.", "limits": "There is no silicon channel, gate metal or fixed charge, and the layer was put at the interface by hand. The potentials have no explicit long-range electrostatics. PET-MAD's energies favour large dipoles more than r²SCAN's do, so it probably exaggerates differences between layers. The slab's free faces can set its gap. The melt's height is fixed by an assumed volume for each oxide, which the added thickness mostly repeats.", "note": "This is one small glass. Its step scatters from glass to glass by 0.6 to 1.2 V, depending on the layer, so only the mean of many is a prediction. A state's shares are as our DFT code divides it among the atoms, and another division would give other shares.", "caution": "Some of these results are doubtful; see the notes after them.", "zero_of_the_shifts": "The blank only adds HfO₂ to HfO₂, which should shift nothing, yet its vacuum step lies 0.26 ± 0.05 V from that of the stack with no layer, for an unknown cause. So the zero of these shifts is unsure by about that much, and those from the blank were mostly more negative than the measured ones.", "threshold_shift_of_all_cells_V": {"mean": -0.384, "standard_error": 0.072, "cells": 127, "mean_from_the_stack_with_no_layer": -0.117}, "r2SCAN": {"vacuum_step_hafnia_less_silica_eV": -2.118, "slab_gap_eV": 3.605, "highest_filled_state_shares": {"O": 0.94, "Si": 0.03, "Hf": 0.0, "Dy": 0.0, "Lu": 0.04}, "lowest_empty_state_shares": {"O": 0.41, "Si": 0.0, "Hf": 0.59, "Dy": 0.0, "Lu": 0.0}, "threshold_shift_V": 0.261, "largest_force_left_eV_per_angstrom": 0.045, "dopants": {"Dy": {"effective_coordination_number": 5.27, "oxygen_bond_angstrom": 2.258, "share_of_its_oxygens_on_Si": 0.25, "share_of_its_oxygens_on_Hf": 0.67}, "Lu": {"effective_coordination_number": 5.09, "oxygen_bond_angstrom": 2.188, "share_of_its_oxygens_on_Si": 0.25, "share_of_its_oxygens_on_Hf": 0.75}}, "Si_O_Si_bridges": 44, "oxygens_on_one_Si": 8, "O_O_bonds": 0}, "structure_from_the_learned_potentials": {"cell_angstrom": [10.5, 10.5, 29.0], "elements": "O O Si O Si O O O O O Si Si O O O O O O O Si O O Si O O O O O Si O O O O Si O Si O Si O O Si O O O Si O O O Si O Si Si Si Si Si O O O O O O O O O Si Si Si Si O Si O Si Hf O O O Hf Hf O O O O O O Hf Hf O O O O O O O O O O O O O O O Hf Hf O O Hf Hf O O Hf Hf O O O Hf O O Hf Hf Hf O Hf O O O O O Hf O O Hf Hf O Hf O O O O Hf Hf O O Hf Hf O Dy O O O Lu Lu Lu Lu O O O Lu Dy O O O Lu O O", "tags": "00010011011110000011101100110101000001010110010010111111110011111000000011221221212122212111122122222211211112222122112211212112221121111212111211111111111111111111", "positions_angstrom": [[3.497, 2.172, 6.308], [4.709, 10.22, 8.635], [0.591, 2.062, 8.67], [7.472, 2.62, 9.264], [2.102, 1.363, 6.318], [1.678, 7.81, 5.21], [9.705, 3.41, 11.807], [1.01, 3.372, 13.664], [9.574, 1.588, 8.326], [8.379, 0.692, 10.666], [6.771, 3.958, 9.766], [9.151, 4.913, 11.548], [5.396, 3.726, 10.626], [1.025, 2.388, 5.653], [9.637, 4.157, 6.401], [4.038, 8.484, 5.862], [7.383, 0.137, 8.277], [5.687, 0.768, 6.468], [4.806, 7.786, 10.856], [4.283, 4.635, 11.331], [9.952, 5.914, 10.485], [10.448, 8.305, 8.943], [4.536, 0.994, 9.616], [7.686, 4.75, 10.845], [1.365, 6.654, 7.591], [8.922, 6.267, 8.022], [8.278, 7.869, 10.27], [2.331, 7.831, 9.871], [2.509, 8.99, 5.968], [1.098, 2.126, 10.209], [2.26, 10.498, 5.443], [3.118, 0.843, 10.334], [4.19, 7.248, 8.239], [8.236, 1.189, 9.145], [9.948, 6.637, 5.675], [6.011, 10.142, 7.609], [7.526, 5.428, 5.981], [3.78, 7.125, 9.778], [5.747, 3.474, 6.383], [6.944, 1.584, 12.81], [4.978, 2.168, 6.922], [6.955, 7.161, 12.435], [8.982, 5.533, 13.055], [4.911, 2.234, 8.566], [9.001, 5.64, 6.53], [6.991, 9.534, 11.967], [5.216, 6.1, 6.343], [1.629, 1.094, 7.867], [1.995, 1.352, 11.448], [0.963, 3.523, 8.03], [5.335, 7.244, 12.276], [9.406, 7.06, 9.396], [7.004, 0.598, 11.574], [2.502, 4.016, 13.642], [8.033, 8.302, 11.835], [3.632, 5.578, 10.197], [6.124, 7.957, 17.608], [2.905, 1.204, 12.797], [6.573, 4.87, 8.436], [2.074, 9.091, 7.521], [9.362, 1.849, 14.109], [5.71, 0.921, 10.694], [0.548, 1.113, 12.288], [3.438, 3.221, 14.689], [10.347, 2.423, 12.956], [6.244, 4.941, 6.829], [4.938, 7.596, 6.871], [1.471, 7.997, 8.516], [6.199, 8.6, 7.143], [1.042, 6.544, 5.992], [1.518, 5.007, 5.708], [0.704, 3.779, 6.428], [9.896, 9.414, 19.579], [5.373, 1.199, 15.612], [6.403, 6.592, 21.975], [9.903, 4.069, 21.785], [6.596, 4.222, 19.66], [8.153, 5.476, 22.267], [8.149, 9.356, 23.721], [4.661, 10.386, 20.106], [6.403, 4.067, 21.783], [8.123, 5.484, 20.171], [2.903, 6.591, 21.976], [8.315, 8.213, 19.115], [4.652, 5.477, 22.267], [1.151, 0.229, 22.253], [8.156, 6.917, 23.787], [6.232, 10.446, 18.026], [9.902, 1.348, 21.967], [9.706, 5.45, 17.876], [3.065, 7.386, 17.087], [4.516, 7.838, 19.577], [4.653, 5.086, 20.085], [4.65, 9.356, 23.724], [4.653, 6.916, 23.79], [4.902, 5.956, 15.814], [6.4, 9.32, 21.771], [4.651, 4.103, 23.736], [9.903, 6.594, 21.965], [4.65, 1.661, 23.781], [9.903, 9.323, 21.769], [6.403, 8.066, 23.357], [2.763, 4.086, 19.599], [3.239, 1.918, 17.051], [2.903, 9.317, 21.77], [4.647, 6.445, 17.985], [6.394, 9.034, 19.487], [1.232, 0.091, 20.112], [0.862, 3.089, 18.778], [1.151, 5.477, 22.266], [9.903, 8.064, 23.352], [1.153, 4.103, 23.738], [1.152, 1.66, 23.784], [7.605, 10.174, 15.104], [2.903, 8.066, 23.358], [2.902, 1.344, 21.965], [3.505, 4.712, 17.857], [7.225, 1.756, 14.753], [9.902, 2.81, 23.365], [6.402, 2.809, 23.363], [9.984, 0.395, 18.186], [1.504, 1.286, 18.255], [8.151, 4.102, 23.739], [1.215, 5.289, 20.16], [2.901, 4.067, 21.782], [2.964, 10.117, 18.119], [8.345, 3.102, 19.495], [4.651, 0.228, 22.251], [1.148, 6.916, 23.787], [6.402, 1.344, 21.969], [3.442, 7.134, 14.962], [4.522, 1.141, 18.422], [8.152, 1.661, 23.785], [1.623, 8.86, 16.68], [8.061, 10.48, 20.121], [6.412, 5.306, 17.981], [1.076, 8.381, 18.822], [1.151, 9.355, 23.723], [9.913, 4.46, 19.477], [8.152, 0.23, 22.252], [1.296, 0.405, 16.217], [2.511, 5.589, 14.025], [2.846, 8.989, 19.735], [2.902, 2.81, 23.361], [3.112, 3.851, 12.101], [9.964, 7.25, 14.426], [9.306, 8.402, 12.778], [5.871, 2.628, 18.485], [3.677, 9.362, 15.506], [8.089, 6.692, 17.545], [7.037, 5.528, 14.093], [9.614, 0.245, 15.768], [3.206, 0.976, 14.902], [3.136, 2.119, 19.529], [8.346, 1.801, 16.49], [1.548, 7.876, 14.914], [7.923, 1.41, 18.443], [4.804, 3.669, 16.297], [6.628, 3.687, 14.978], [10.1, 8.671, 16.314], [8.074, 6.69, 15.427], [5.836, 9.521, 15.986], [5.056, 5.607, 12.432], [4.741, 7.903, 13.596]]}, "structure_after_r2SCAN": {"cell_angstrom": [10.5, 10.5, 29.0], "elements": "O O Si O Si O O O O O Si Si O O O O O O O Si O O Si O O O O O Si O O O O Si O Si O Si O O Si O O O Si O O O Si O Si Si Si Si Si O O O O O O O O O Si Si Si Si O Si O Si Hf O O O Hf Hf O O O O O O Hf Hf O O O O O O O O O O O O O O O Hf Hf O O Hf Hf O O Hf Hf O O O Hf O O Hf Hf Hf O Hf O O O O O Hf O O Hf Hf O Hf O O O O Hf Hf O O Hf Hf O Dy O O O Lu Lu Lu Lu O O O Lu Dy O O O Lu O O", "tags": "00010011011110000011101100110101000001010110010010111111110011111000000011221221212122212111122122222211211112222122112211212112221121111212111211111111111111111111", "positions_angstrom": [[3.497, 2.172, 6.308], [4.709, 10.22, 8.635], [0.591, 2.062, 8.67], [7.472, 2.618, 9.289], [2.102, 1.363, 6.318], [1.678, 7.81, 5.21], [9.744, 3.431, 11.679], [1.006, 3.398, 13.57], [9.574, 1.588, 8.326], [8.384, 0.675, 10.658], [6.773, 3.966, 9.766], [9.172, 4.934, 11.491], [5.402, 3.752, 10.633], [1.025, 2.388, 5.653], [9.637, 4.157, 6.401], [4.038, 8.484, 5.862], [7.383, 0.137, 8.277], [5.687, 0.768, 6.468], [4.81, 7.872, 10.806], [4.286, 4.696, 11.281], [9.954, 5.963, 10.46], [10.448, 8.305, 8.943], [4.516, 0.989, 9.598], [7.692, 4.776, 10.83], [1.365, 6.654, 7.591], [8.922, 6.267, 8.022], [8.248, 7.925, 10.18], [2.323, 7.859, 9.877], [2.509, 8.99, 5.968], [1.124, 2.172, 10.187], [2.26, 10.498, 5.443], [3.087, 0.784, 10.276], [4.19, 7.248, 8.239], [8.236, 1.189, 9.145], [9.948, 6.637, 5.675], [6.011, 10.142, 7.609], [7.526, 5.428, 5.981], [3.777, 7.178, 9.763], [5.747, 3.474, 6.383], [6.927, 1.683, 12.704], [4.978, 2.168, 6.922], [6.99, 7.177, 12.302], [9.026, 5.539, 13.002], [4.911, 2.234, 8.566], [9.001, 5.64, 6.53], [6.984, 9.564, 11.963], [5.216, 6.1, 6.343], [1.629, 1.094, 7.867], [1.998, 1.361, 11.376], [0.963, 3.523, 8.03], [5.373, 7.324, 12.199], [9.395, 7.088, 9.366], [6.992, 0.622, 11.537], [2.466, 4.114, 13.514], [8.044, 8.356, 11.744], [3.663, 5.627, 10.138], [6.133, 8.092, 17.388], [2.942, 1.328, 12.687], [6.573, 4.87, 8.436], [2.074, 9.091, 7.521], [9.332, 1.902, 13.948], [5.68, 0.912, 10.679], [0.568, 1.108, 12.231], [3.468, 3.35, 14.509], [10.361, 2.449, 12.838], [6.244, 4.941, 6.829], [4.938, 7.596, 6.871], [1.471, 7.997, 8.516], [6.199, 8.6, 7.143], [1.042, 6.544, 5.992], [1.518, 5.007, 5.708], [0.704, 3.779, 6.428], [9.917, 9.585, 19.309], [5.347, 1.307, 15.539], [6.427, 6.809, 21.685], [9.927, 4.286, 21.495], [6.626, 4.39, 19.383], [8.177, 5.694, 21.977], [8.173, 9.573, 23.431], [4.684, 10.589, 19.826], [6.427, 4.285, 21.494], [8.143, 5.692, 19.865], [2.927, 6.809, 21.687], [8.327, 8.403, 18.886], [4.676, 5.695, 21.977], [1.175, 0.446, 21.963], [8.18, 7.134, 23.497], [6.26, 10.581, 17.778], [9.926, 1.566, 21.677], [9.744, 5.599, 17.566], [3.078, 7.52, 16.883], [4.539, 8.027, 19.354], [4.678, 5.299, 19.798], [4.674, 9.574, 23.435], [4.677, 7.134, 23.5], [4.896, 6.072, 15.619], [6.424, 9.537, 21.482], [4.675, 4.32, 23.446], [9.927, 6.812, 21.675], [4.674, 1.878, 23.492], [9.927, 9.54, 21.48], [6.427, 8.284, 23.068], [2.758, 4.234, 19.335], [3.189, 2.11, 16.811], [2.927, 9.535, 21.481], [4.661, 6.589, 17.79], [6.405, 9.209, 19.249], [1.252, 0.288, 19.837], [0.884, 3.268, 18.545], [1.176, 5.694, 21.976], [9.927, 8.282, 23.062], [1.177, 4.32, 23.448], [1.176, 1.878, 23.494], [7.591, 10.296, 14.94], [2.927, 8.283, 23.068], [2.926, 1.561, 21.676], [3.486, 4.882, 17.622], [7.203, 1.874, 14.636], [9.927, 3.028, 23.075], [6.426, 3.027, 23.074], [9.99, 0.565, 17.937], [1.511, 1.468, 18.006], [8.175, 4.32, 23.45], [1.23, 5.492, 19.879], [2.925, 4.285, 21.492], [2.982, 10.281, 17.85], [8.373, 3.288, 19.239], [4.675, 0.445, 21.962], [1.172, 7.133, 23.498], [6.426, 1.562, 21.679], [3.43, 7.231, 14.783], [4.541, 1.286, 18.095], [8.176, 1.878, 23.496], [1.639, 8.997, 16.455], [8.087, 10.668, 19.867], [6.426, 5.45, 17.71], [1.102, 8.545, 18.617], [1.175, 9.573, 23.434], [9.944, 4.649, 19.189], [8.176, 0.448, 21.962], [1.292, 0.531, 15.976], [2.423, 5.687, 13.899], [2.876, 9.172, 19.475], [2.926, 3.027, 23.072], [3.061, 3.952, 11.986], [10.004, 7.277, 14.281], [9.339, 8.439, 12.653], [5.883, 2.786, 18.253], [3.635, 9.484, 15.301], [8.111, 6.86, 17.346], [7.044, 5.619, 13.976], [9.607, 0.34, 15.577], [3.188, 1.103, 14.762], [3.165, 2.281, 19.243], [8.383, 1.954, 16.289], [1.55, 7.998, 14.721], [7.91, 1.579, 18.219], [4.794, 3.829, 16.112], [6.613, 3.789, 14.843], [10.101, 8.766, 16.15], [8.067, 6.851, 15.248], [5.826, 9.588, 15.751], [5.029, 5.7, 12.385], [4.848, 8.018, 13.534]]}, "notes_on_the_results": {"known_limit": "Where our DFT code holds a lanthanide's 4f shell in the core, it uses pslibrary's PAW files with an added f projector. That projector was set by agreement with VASP, so a repeat in VASP isn't wholly independent. "}, "run_times": ["melt and quench of 2 cells with the learned potential PET-MAD, 64 runs (164 atoms): 2,667 to 5,602 s each on 4 vCPUs (AMD EPYC, Intel Xeon).", "r²SCAN relaxation in our DFT code, 127 runs (164 atoms): 112 to 2,844 s each on 16 vCPUs (AMD EPYC, Intel Xeon).", "HSE06 single point in our DFT code, 4 runs (164 atoms): 563 to 2,771 s each on 16 vCPUs (AMD EPYC, Intel Xeon)."]}